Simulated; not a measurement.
{"formula": "BaSrZn2F8", "space_group": "I-4", "property": "point defect", "of": {"defect": "Zn vacancy", "site_is_one_of": [["Zn", "2b", 0, 0, 0.5], ["Zn", "2d", 0, 0.5, 0.75]]}, "method": {"name": "r²SCAN supercell at one k-point, searched from several starting structures in PBEsol, corrected for its size, and set against HSE06's band edges", "program": "VASP 6.6.1, with our DFT code for the band edges and the permittivity, and pydefect 0.10.1 for the correction"}, "notes": ["Charges from +2 to −2 were calculated, in a supercell of 60 atoms whose images lie 10.6 Å apart. There, at one mean-value k-point, away from Γ, VASP relaxed 25 defect structures with PBEsol, and then, with r²SCAN, the best at each charge that the defect held. A relaxation stops, often at its first step in the second functional, once it is predicted to gain under 4 meV more in the first or 8 meV in the second, and that gain is counted. One that runs out of steps may have up to 50 meV left. The size correction (after Kumagai and Oba) uses a static permittivity of 7.6 to 13.2 by axis.", "Only the nearest neighbours are listed, so longer bonds may be left out.", "The remaining notes are on the crystal's structure and ground state.", "The gap of a halide in r²SCAN is typically 25 to 35% too narrow, by our tests."], "caution": "Some of these results are doubtful; see the notes after them.", "values": {"stable_charges": null, "transition_levels": null, "formation_energy_with_fermi_level_at_valence_band_top_eV": null, "formation_energy_with_fermi_level_in_mid_gap_eV": null}, "structure": {"cell": {"a": 5.549, "c": 12.07}, "sites": [["Ba", "2a", 0, 0, 0], ["Sr", "2c", 0, 0.5, 0.25], ["Zn", "2b", 0, 0, 0.5], ["Zn", "2d", 0, 0.5, 0.75], ["F", "8g", 0.1422, 0.2528, 0.4136], ["F", "8g", 0.1651, 0.751, 0.828]], "relaxed_in": "r²SCAN", "starting_structure": "a calculated one from the Alexandria database"}, "ground_state": {"method": "r²SCAN", "program": "our DFT code", "energy_above_hull_meV_per_atom": 45, "magnetic_order": "none"}, "notes_on_the_results": {"notes": ["The band edges are HSE06's, by our DFT code, 7.4 eV apart. Aligned by the mean electrostatic potential, HSE06's valence-band top lies 1.23 eV below r²SCAN's, and its conduction-band bottom 0.48 eV above r²SCAN's, whose gap is 5.71 eV with the supercell's settings. Unless it is said below, a deep level stays put while those edges move, so its depth changes by that edge's shift.", "The defect's levels aren't settled, since at a charge of +1 and 0 the whole cell rearranged. Started from the same rearrangement, the perfect supercell gains nothing that matters in PBEsol, so the rearrangement is the defect's own, and reaches too far for this cell.", "The study goes on without counting those runs of the defect, so none of the numbers below is settled. That leaves no calculated state at a charge of +1 and 0, though one there may be stable. It may lie far lower, so any formation energy below may be far too high, and any charge beyond those that were calculated is a guess. As the Fermi level rises through the gap, the defect's charge goes from 0 to −1, then −2. (0/−1) isn't settled: at a charge of 0, a state that holds its hole may be missing. (−1/−2) lies 1.64 eV above the valence-band top and 5.79 eV below the conduction-band bottom. It isn't known whether the defect can turn positive.", "At a charge of −2, its 4 nearest F (at first 1.92 Å away) move about 0.45 Å outwards. At a charge of −1, with one unpaired electron and 98% of the atoms' spin on two F, one F atom nearby moves 1.1 Å, and then has 1 F at 1.98 Å, while 3 other F atoms move 0.7 to 1.0 Å away from the site.", "Formation energy, not settled: −1.00 eV with the Fermi level in mid-gap (4.57 eV or less at the valence-band top and −8.42 eV at the conduction-band bottom), under the conditions of growth that favour the defect most, with a chemical potential, counted from the element at 0 K, of −5.66 eV for Zn, in equilibrium with F₂ gas at 1000 K and 1 bar, solid Ba₂Zn₃F₁₀ from the Materials Project and solid Ba₂Zn₇F₁₈ from the Materials Project. Under the conditions that favour it least, it costs 5.66 eV more. Where the energy is below zero, the defect would form until it had moved the Fermi level. These energies put the crystal 45 meV per atom above its competing phases of other formulas, so it is taken as level with them, which narrows the chemical potentials' range or fixes them.", "At a charge of −1 the defect can capture an electron from the conduction-band bottom, which frees 5.79 eV. Its luminescence isn't settled, since its levels aren't, so these numbers are only for information. The atoms then move, by 11.3 amu^½ Å in mass-weighted distance, and give 4.09 eV to phonons, so the emission peaks at 1.70 eV. Of that relaxation, 0.79 eV is the correction for the cell's size, mostly for the ions' polarisation beyond it. The motion and its forces are only those within the cell. By the forces that set off that motion, the phonons' mean energy is 41 meV, and so the Huang–Rhys factor is 100. That makes the band 0.96 eV wide at half its height in the cold, and 1.19 eV at 300 K. The two states' parabolas cross 0.18 eV up, which is the classical barrier to capture without light. Any error in HSE06's gap passes into these energies.", "At a charge of +2, +1 and 0 at least one starting structure didn't settle, or rearranged the whole cell, and is left out. It didn't settle on every site, so a lower one may have been missed. At a charge of 0 or above, the vacancy's holes can bond the anions around it in many ways. So further starting structures brought those anions together, or moved one towards the empty site. The most promising new structures, if any, were also relaxed in r²SCAN, and count where it finds them clearly lower. A still lower one isn't ruled out.", "These further numbers aren't settled. States at a charge of +1 and 0 aren't counted, since the whole cell rearranged. If they are counted, then by r²SCAN's own states, at +1, 0, −1 and −2, (+1/0) lies 0.14 eV above the valence-band top, and (0/−1) lies 1.41 eV above the valence-band top. A carrier in a wide orbital is counted from its band edge there, and moves with it from r²SCAN to HSE06. The energy of so spread a hole depends on the cell. At its one k-point, the perfect crystal's highest filled level lies 0.10 eV below the valence-band top."], "on_the_method": {"known_error": "This sort of defect wasn't checked systematically, but donors' levels deeper than 0.1 eV were 0.4 eV from measured ones on average, and anion vacancies' 0.6 eV; formation energies were 0.5 eV off for Schottky and Frenkel pairs, nearly all in halides, and a like calculation of neutral oxygen vacancies was 0.8 eV off."}}, "run_times": {"this_property": ["Our DFT code, r²SCAN single point (12 atoms, 4×4×4 k-mesh): 15 s on 4 vCPUs (Intel Xeon).", "Our DFT code, HSE06 single point (12 atoms, 32 k-points): 21 s on 16 vCPUs (Intel Xeon).", "Our DFT code, r²SCAN single point with band energies (12 atoms, 128 k-points, bands at 4 k-points): 23 s on 4 vCPUs (Intel Xeon).", "Our DFT code, r²SCAN DFPT Γ-point phonons, permittivity and Born charges with their ground state (12 atoms, 4×4×4 k-mesh, further k-points of its own for the field's response): 33 s on 16 vCPUs (Intel Xeon).", "pydefect, finite-size charge corrections, 22 runs: 2 to 3 s each on 4 vCPUs, summing to 46 s.", "Its runs, timed or not, include those on the perfect crystal, and any on an element, but not those behind its hull of competing phases."]}}